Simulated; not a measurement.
{"formula": "Cd4Te3Se", "space_group": "P-43m", "property": "relaxed structure and formation energy", "method": {"name": "r²SCAN+rVV10", "program": "dft", "known_error": "On compounds with a large volume per atom in our tests, it missed measured formation enthalpies by 0.06 eV per atom and volumes by 1.7% on average. Its competing phases and elements may have used one too. Put on one zero, their energies agreed within 0.13 meV per atom in nine of ten, but about one magnetic run in fifty ended in another state."}, "notes": ["A learned potential took the relaxation's first steps, and DFT finished it. No distortion of lower symmetry was looked for, except any that an order of spins or orbitals brings, so the crystal may be unstable against one.", "The values with spin–orbit coupling rest on a further run, with no atom moved. All the others leave it out.", "The hull is built from a list of measured and predicted phases of these elements, in the same method. Most of those were relaxed by a learned potential and then loosely by DFT, which in a few left the potential's cell as it was.", "The formation energy is relative to hcp Cd, trigonal Te and trigonal Se.", "Without spin–orbit coupling, a narrow gap in r²SCAN+rVV10 of a compound of Sb, Te, Hg or Tl can be too wide as well as too narrow.", "With spin–orbit coupling a gap in r²SCAN+rVV10 is usually too narrow, so it needn't be nearer the real one than the gap without."], "structure": {"cell": {"a": 6.414}, "sites": [["Cd", "4e", 0.2409, 0.2409, 0.2409], ["Te", "3c", 0, 0.5, 0.5], ["Se", "1a", 0, 0, 0]], "relaxed_in": "r²SCAN+rVV10", "before_relaxation": {"source": "an ordered model of a disordered alloy, made by putting other elements into a structure from the Materials Project or the Crystallography Open Database and relaxing it with the learned potential PET-OMat", "space_group": "P-43m", "cell": {"a": 6.523}, "sites": [["Cd", "4e", 0.2414, 0.2414, 0.2414], ["Te", "3c", 0, 0.5, 0.5], ["Se", "1a", 0, 0, 0]]}}, "values": {"formation_energy_eV_per_atom": -0.558, "energy_above_hull_meV_per_atom": 11, "cohesive_energy_eV_per_atom": 2.5, "band_gap_eV": 1.02, "gap_is_direct": true, "least_direct_gap_eV": 1.02, "density_g_per_cm3": 5.74, "volume_Å3_per_atom": 32.98, "magnetic_order": "none", "formation_energy_with_spin_orbit_eV_per_atom": -0.552, "band_gap_with_spin_orbit_eV": 0.79, "least_direct_gap_with_spin_orbit_eV": 0.79, "dimensions_of_bonding": 3, "is_polar": false, "nearest_neighbours_Å": {"Cd–Se": 2.68, "Cd–Te": 2.81}, "neighbours": {"Cd": "1 Se at 2.68 Å and 3 Te at 2.81 Å [CdSeTe₃ tetrahedron]", "Te": "4 Cd at 2.81 Å", "Se": "4 Cd at 2.68 Å"}, "lowest_mixture_of_other_formulas": [{"formula": "CdTe", "space_group": "F-43m", "share_of_atoms": 0.75, "formation_energy_eV_per_atom": -0.517, "structure_is_from": "the Materials Project"}, {"formula": "CdSe", "space_group": "P6_3mc", "share_of_atoms": 0.25, "formation_energy_eV_per_atom": -0.726, "structure_is_from": "the Materials Project"}], "energy_above_that_mixture_meV_per_atom": 11}, "notes_on_the_results": {"notes": ["Through its 3 Te and 1 Se, Cd shares corners with 12 Cd (Cd–Se/Te–Cd 108 to 113°).", "Another structure of this formula, one from the Materials Project in space group Pmm2, lies 3 meV per atom below the crystal, which counts as a tie, and has nearly the same volume.", "No moments survive from a start with parallel spins.", "The band gap is direct, at Γ."]}, "run_times": {"relaxation_and_ground_state": ["The learned potential PET-MAD, first guess at the structure, which DFT may not use (8 atoms): 12 s on 4 vCPUs (Intel Xeon).", "r²SCAN+rVV10 single point, 3 runs (8 atoms): from 7 s (3×3×3 k-mesh) to 11 s (128 k-points) on 4 vCPUs (AMD EPYC), summing to 26 s.", "r²SCAN+rVV10 relaxation (8 atoms, 5×5×5 k-mesh, 5 steps): 18 s on 4 vCPUs (AMD EPYC).", "r²SCAN+rVV10 single point with band energies, 2 runs (8 atoms, 32 k-points): 6 s (bands at 2 k-points) and 8 s (bands at 19 k-points) on 4 vCPUs (AMD EPYC).", "r²SCAN+rVV10+SOC single point with band energies (8 atoms, 3×3×3 k-mesh, bands at 7 k-points): 24 s on 4 vCPUs (AMD EPYC).", "r²SCAN+rVV10+SOC single point with band energies (8 atoms, 3×3×3 k-mesh, with a search for the band edges over many further k-points): 10 s on 16 vCPUs (AMD EPYC).", "Together these used 8.9 vCPU-minutes."]}}